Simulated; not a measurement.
{"material": "amorphous MgSrO₂ on monolayer WSe₂", "family": "amorphous insulators on monolayer channels", "design": {"channel": "WSe2", "host": "Sr", "guest": "Mg", "share": 0.5, "nitrogen": 0}, "what": "one periodic stack of amorphous MgSrO₂ and monolayer WSe₂, with two interfaces", "formula": "Mg34Sr34W12H8O72Se24", "method": "A stack is periodic, with one perfect trigonal prismatic sheet of 12 formula units between the two faces of a film of the insulator. The film was melted and quenched alone by the learned potential PET-MAD, with every mass set to 25 u, and four hydrogens on each face, which extra anions balance (two H₂O in an oxide). Restraints kept it within 21 Å, the anions apart, and each hydrogen on an anion near its face. That potential, with D3's dispersion, laid the sheet on the film and set the stack's height. Then r²SCAN+rVV10 relaxed its atoms for up to about eight steps at Γ, and r²SCAN at one other k-point lined up the sheet and the film's middle by the potentials at their atoms. The insulator's edges are medians over 6 cells of the glass alone, which PET-MAD quenched and r²SCAN relaxed. They are from PBE0 with 1/ε∞ of exact exchange, in one snapshot of PET-MAD's zero-point and 300 K vibrations. The sheet is cut from the 2H crystal, as r²SCAN+rVV10 relaxes that. Its edges are the free sheet's in HSE06, each moved as spin–orbit coupling moves r²SCAN's. The code is our DFT code, but for the crystal, the spin–orbit shifts and the glass's ε∞, which are VASP's.", "check_against_measurements": {"summary": "This method failed its check, against 20 barriers for holes by photoemission on MoS₂ and WS₂ of one or more layers. A change of insulator was 1.31 eV off (root mean square), where 0.5 was allowed and predicting no change gives 1.28. The values were 1.0 eV off, and the worst, one each of TiO₂ and ZnO, 2.5 eV. Three changes of channel on silica were 0.95 eV off, against 0.57. Six conduction edges by internal photoemission were from 0.4 eV too low to 1.4 eV too high. These figures are from before hydrogen was tethered to the anions in the melt. The channel's gap, which the barrier for electrons subtracts, is unchecked, as are the density, the permittivity and the bonds.", "properties": {}}, "caveats": ["The barriers rest on the dipoles of the film's faces, which the potential and the assumed amount of hydrogen set, and the standard errors leave that out. The potential feels no long-range field, and nothing keeps a film unpolarised. So a stack's barriers are for the film's middle, between faces whose own can differ by 2 eV. An insulator that is grown on a sheet may meet it quite differently, and its screening of the sheet's gap isn't included.", "A stack has a gap if r²SCAN gives it over 0.3 eV at its one k-point. The others are averaged in, and the mean is unsound if they are the majority.", "By our own rule, a cell is partly crystallised if its cations' strongest Bragg peak is over half a perfect crystal's. Glassy ones have 0.15 to 0.4 of it, and some lie between.", "The hybrid's gaps of these glasses can miss those of real films by about 2 eV either way. Silica's is 9.9 eV against a measured 8.9 (Afanas'ev and Stesmans, 2000).", "The quick quench leaves defects in some films, such as molecules of water, or silicon with under four anions."], "this_stack": {"electron_barrier_ev": 1.949, "hole_barrier_ev": 1.208, "r2scan_gap_at_one_k_point_ev": 0.822}, "mean_of_all_stacks": {"electron_barrier_ev": 2.59, "hole_barrier_ev": 0.567, "percent_with_a_gap": 87.5}, "partly_crystallised": false, "strongest_bragg_peak_of_the_cations": 0.255, "closest_pair_across_without_hydrogen": {"atoms": "Se–O", "angstrom": 2.72}, "hydrogens_on_no_anion": 0, "oxygens_with_two_or_more_hydrogens": 0, "quench_ps": 14.7, "structure_from_learned_potential": {"lattice_angstrom": [[11.424, 0.0, 0.0], [-5.712, 9.894, 0.0], [0.0, 0.0, 27.878]], "sites_fractional": [["W", 0.1743, 0.6878, 0.0478], ["Se", 0.8398, 0.3539, 0.9877], ["Se", 0.8431, 0.3559, 0.1054], ["W", 0.338, 0.0184, 0.0493], ["Se", 0.0085, 0.6879, 0.9877], ["Se", 0.0061, 0.687, 0.1069], ["W", 0.1742, 0.1883, 0.0476], ["Se", 0.8412, 0.8539, 0.989], ["Se", 0.8415, 0.8558, 0.1058], ["W", 0.3406, 0.5208, 0.0475], ["Se", 0.0087, 0.1881, 0.9871], ["Se", 0.0078, 0.1886, 0.1073], ["W", 0.5078, 0.8541, 0.0484], ["Se", 0.1749, 0.5221, 0.9875], ["Se", 0.1732, 0.52, 0.107], ["W", 0.5069, 0.3567, 0.0481], ["Se", 0.176, 0.0215, 0.9879], ["Se", 0.1726, 0.0217, 0.1082], ["W", 0.6719, 0.6867, 0.0477], ["Se", 0.3415, 0.3547, 0.9877], ["Se", 0.3404, 0.355, 0.1076], ["W", 0.8417, 0.0237, 0.0471], ["Se", 0.5067, 0.6881, 0.9881], ["Se", 0.5067, 0.6864, 0.1077], ["W", 0.675, 0.1858, 0.0476], ["Se", 0.3416, 0.855, 0.9891], ["Se", 0.3402, 0.8525, 0.1083], ["W", 0.8407, 0.5224, 0.0473], ["Se", 0.504, 0.1841, 0.991], ["Se", 0.5085, 0.1895, 0.1072], ["W", 0.0102, 0.8553, 0.0475], ["Se", 0.6734, 0.522, 0.9883], ["Se", 0.6751, 0.5222, 0.1073], ["W", 0.0087, 0.3536, 0.0467], ["Se", 0.673, 0.0197, 0.9876], ["Se", 0.6758, 0.0214, 0.1076], ["O", 0.7636, 0.808, 0.7899], ["O", 0.5099, 0.3818, 0.3332], ["Mg", 0.9084, 0.6251, 0.821], ["Mg", 0.6489, 0.6233, 0.8053], ["Sr", 0.6464, 0.2791, 0.5], ["Mg", 0.7342, 0.5628, 0.2238], ["O", 0.2818, 0.1818, 0.3906], ["O", 0.2265, 0.678, 0.7822], ["O", 0.1553, 0.8822, 0.4589], ["Sr", 0.0407, 0.4408, 0.5041], ["Sr", 0.6161, 0.9614, 0.5033], ["Mg", 0.4867, 0.2212, 0.7885], ["Mg", 0.7464, 0.3729, 0.8526], ["O", 0.0749, 0.3984, 0.3941], ["Mg", 0.3346, 0.6129, 0.2785], ["Sr", 0.9736, 0.4995, 0.3338], ["O", 0.9826, 0.3768, 0.7494], ["O", 0.7876, 0.2836, 0.6569], ["O", 0.7046, 0.4959, 0.8174], ["Mg", 0.3489, 0.6362, 0.747], ["O", 0.2812, 0.4788, 0.7041], ["Sr", 0.3666, 0.1089, 0.2643], ["O", 0.753, 0.2997, 0.2971], ["O", 0.6002, 0.1286, 0.5686], ["O", 0.5184, 0.0608, 0.2147], ["Mg", 0.6182, 0.6846, 0.4503], ["O", 0.5028, 0.0399, 0.4528], ["Mg", 0.8298, 0.9452, 0.3867], ["O", 0.0909, 0.1006, 0.5418], ["O", 0.5211, 0.8551, 0.5961], ["Sr", 0.5799, 0.2669, 0.6305], ["O", 0.1253, 0.1449, 0.756], ["Mg", 0.5327, 0.4264, 0.8689], ["Mg", 0.3404, 0.0227, 0.4812], ["Mg", 0.444, 0.6524, 0.8495], ["O", 0.2044, 0.7591, 0.876], ["O", 0.4861, 0.608, 0.7778], ["O", 0.8509, 0.5167, 0.1896], ["Mg", 0.8535, 0.7086, 0.3439], ["O", 0.7337, 0.8799, 0.4502], ["Sr", 0.6392, 0.008, 0.6742], ["O", 0.5715, 0.3822, 0.2384], ["O", 0.8243, 0.5933, 0.2898], ["Sr", 0.6334, 0.0556, 0.2923], ["O", 0.6818, 0.6464, 0.3807], ["Sr", 0.8892, 0.2219, 0.8087], ["Sr", 0.5112, 0.5098, 0.7], ["O", 0.2979, 0.2487, 0.609], ["O", 0.3819, 0.0095, 0.7902], ["O", 0.9875, 0.0984, 0.8603], ["O", 0.1623, 0.8909, 0.2774], ["Sr", 0.4999, 0.2069, 0.3864], ["O", 0.5318, 0.5924, 0.6188], ["O", 0.4194, 0.5921, 0.4213], ["O", 0.3299, 0.4866, 0.3279], ["O", 0.91, 0.8959, 0.331], ["Sr", 0.4835, 0.8719, 0.3888], ["Mg", 0.7085, 0.6044, 0.6156], ["O", 0.9841, 0.6262, 0.5386], ["Mg", 0.6695, 0.4112, 0.3012], ["O", 0.8063, 0.7605, 0.2186], ["Mg", 0.7655, 0.5429, 0.4189], ["Mg", 0.4865, 0.5152, 0.3686], ["O", 0.9828, 0.8023, 0.8566], ["O", 0.5031, 0.3015, 0.723], ["Mg", 0.4101, 0.3911, 0.2741], ["Sr", 0.2044, 0.2368, 0.4589], ["Mg", 0.33, 0.8362, 0.8229], ["O", 0.8774, 0.0475, 0.6522], ["O", 0.252, 0.4221, 0.517], ["Sr", 0.0361, 0.2956, 0.682], ["O", 0.5872, 0.6212, 0.8719], ["Sr", 0.0431, 0.6864, 0.228], ["Mg", 0.347, 0.6031, 0.4849], ["O", 0.2358, 0.7161, 0.3724], ["Mg", 0.1341, 0.5698, 0.8485], ["Mg", 0.2844, 0.8121, 0.3077], ["Sr", 0.7186, 0.2923, 0.2093], ["Sr", 0.2742, 0.142, 0.6876], ["O", 0.6223, 0.3451, 0.9029], ["O", 0.4615, 0.5729, 0.2413], ["O", 0.0705, 0.9056, 0.6839], ["Mg", 0.5744, 0.0325, 0.7965], ["O", 0.462, 0.797, 0.3003], ["O", 0.7185, 0.0264, 0.7586], ["Sr", 0.1464, 0.9534, 0.3697], ["O", 0.6899, 0.5679, 0.4779], ["Sr", 0.9789, 0.9426, 0.6097], ["Sr", 0.3314, 0.6318, 0.6342], ["O", 0.9551, 0.6373, 0.756], ["O", 0.7183, 0.0108, 0.3612], ["Sr", 0.1739, 0.0516, 0.8282], ["Sr", 0.9143, 0.9632, 0.7312], ["Sr", 0.8285, 0.1727, 0.5857], ["O", 0.0007, 0.0781, 0.417], ["Sr", 0.948, 0.9235, 0.4817], ["O", 0.6928, 0.4586, 0.5735], ["Mg", 0.4369, 0.9721, 0.5916], ["Sr", 0.2838, 0.866, 0.7117], ["Sr", 0.4827, 0.4522, 0.5368], ["Mg", 0.2566, 0.5536, 0.3809], ["Mg", 0.6056, 0.827, 0.7695], ["O", 0.5069, 0.847, 0.8272], ["Mg", 0.1271, 0.7133, 0.4253], ["O", 0.2834, 0.9467, 0.5507], ["Mg", 0.1694, 0.292, 0.571], ["O", 0.2603, 0.5089, 0.8533], ["O", 0.3859, 0.275, 0.8323], ["O", 0.2162, 0.6669, 0.4804], ["O", 0.2274, 0.2107, 0.2688], ["Sr", 0.8413, 0.2125, 0.4131], ["Mg", 0.0737, 0.5678, 0.7415], ["O", 0.6646, 0.2245, 0.8073], ["O", 0.0607, 0.3718, 0.5959], ["O", 0.1116, 0.6466, 0.6745], ["O", 0.7359, 0.3606, 0.4175], ["O", 0.4113, 0.0088, 0.335], ["Mg", 0.9726, 0.7121, 0.6944], ["Sr", 0.1484, 0.2504, 0.3443], ["Sr", 0.013, 0.9887, 0.2541], ["Mg", 0.6043, 0.7494, 0.5756], ["Sr", 0.9354, 0.5036, 0.6163], ["Mg", 0.2727, 0.1179, 0.5577], ["O", 0.5233, 0.6911, 0.5134], ["O", 0.9521, 0.6648, 0.3926], ["O", 0.9393, 0.478, 0.8479], ["O", 0.1695, 0.6216, 0.2748], ["Sr", 0.7666, 0.3992, 0.7341], ["O", 0.7912, 0.5841, 0.671], ["Sr", 0.7978, 0.8517, 0.8744], ["O", 0.3888, 0.2113, 0.5025], ["Mg", 0.8097, 0.6129, 0.5313], ["O", 0.419, 0.0332, 0.6559], ["Sr", 0.6669, 0.7865, 0.2873], ["O", 0.833, 0.2195, 0.501], ["O", 0.4692, 0.7981, 0.7124], ["O", 0.7979, 0.0109, 0.2441], ["Sr", 0.2628, 0.368, 0.7916], ["Mg", 0.1574, 0.7757, 0.5185], ["O", 0.7909, 0.758, 0.5696], ["H", 0.7948, 0.79, 0.1875], ["H", 0.4843, 0.9837, 0.1938], ["H", 0.7754, 0.0028, 0.2106], ["H", 0.4692, 0.5751, 0.207], ["H", 0.5674, 0.2583, 0.9173], ["H", 0.2335, 0.7748, 0.9089], ["H", 0.0143, 0.1427, 0.8911], ["H", 0.0438, 0.7905, 0.8778]]}, "structure_after_r2scan": {"lattice_angstrom": [[11.424, 0.0, 0.0], [-5.712, 9.894, 0.0], [0.0, 0.0, 27.878]], "sites_fractional": [["W", 0.1676, 0.7037, 0.0476], ["Se", 0.8343, 0.3709, 0.9865], ["Se", 0.838, 0.3741, 0.1056], ["W", 0.3332, 0.0366, 0.0497], ["Se", 0.0027, 0.7048, 0.987], ["Se", 0.9998, 0.7028, 0.1075], ["W", 0.1692, 0.2047, 0.0475], ["Se", 0.8359, 0.871, 0.9883], ["Se", 0.8356, 0.8731, 0.1057], ["W", 0.3352, 0.5384, 0.047], ["Se", 0.0039, 0.2054, 0.9866], ["Se", 0.002, 0.2058, 0.1068], ["W", 0.5031, 0.8714, 0.0481], ["Se", 0.1696, 0.5394, 0.9866], ["Se", 0.1677, 0.5366, 0.1072], ["W", 0.5028, 0.373, 0.0478], ["Se", 0.1707, 0.0382, 0.9878], ["Se", 0.1664, 0.0379, 0.1087], ["W", 0.6667, 0.7026, 0.0472], ["Se", 0.3362, 0.3717, 0.9872], ["Se", 0.3355, 0.3723, 0.1075], ["W", 0.8357, 0.0406, 0.0465], ["Se", 0.5016, 0.7054, 0.9872], ["Se", 0.5018, 0.7034, 0.1077], ["W", 0.6691, 0.2041, 0.0472], ["Se", 0.3362, 0.8728, 0.9892], ["Se", 0.3345, 0.8688, 0.1085], ["W", 0.8349, 0.5388, 0.0467], ["Se", 0.4971, 0.2005, 0.9902], ["Se", 0.5034, 0.2066, 0.1082], ["W", 0.0045, 0.8715, 0.0473], ["Se", 0.6675, 0.5378, 0.987], ["Se", 0.6707, 0.5388, 0.1077], ["W", 0.0028, 0.3716, 0.0461], ["Se", 0.6673, 0.0376, 0.9869], ["Se", 0.6709, 0.0392, 0.1075], ["O", 0.7647, 0.8068, 0.7889], ["O", 0.5103, 0.3756, 0.3314], ["Mg", 0.9094, 0.6217, 0.8223], ["Mg", 0.6503, 0.623, 0.8054], ["Sr", 0.6496, 0.2735, 0.5002], ["Mg", 0.7326, 0.5613, 0.2217], ["O", 0.2856, 0.1832, 0.3894], ["O", 0.2297, 0.6705, 0.7836], ["O", 0.1595, 0.8787, 0.4585], ["Sr", 0.0442, 0.4349, 0.5037], ["Sr", 0.6209, 0.9561, 0.5035], ["Mg", 0.4871, 0.2204, 0.7889], ["Mg", 0.7443, 0.3722, 0.855], ["O", 0.0754, 0.391, 0.3945], ["Mg", 0.333, 0.6089, 0.2781], ["Sr", 0.9752, 0.4936, 0.3349], ["O", 0.9958, 0.3708, 0.754], ["O", 0.7956, 0.2807, 0.6586], ["O", 0.7049, 0.4953, 0.819], ["Mg", 0.3513, 0.6318, 0.7463], ["O", 0.2836, 0.4737, 0.7043], ["Sr", 0.3666, 0.1062, 0.2647], ["O", 0.7553, 0.2975, 0.2957], ["O", 0.6056, 0.1258, 0.5694], ["O", 0.5211, 0.0637, 0.2125], ["Mg", 0.6204, 0.679, 0.4502], ["O", 0.5085, 0.0367, 0.4527], ["Mg", 0.8303, 0.9389, 0.3863], ["O", 0.0914, 0.0944, 0.5416], ["O", 0.5257, 0.8508, 0.5968], ["Sr", 0.5857, 0.2635, 0.6313], ["O", 0.1354, 0.1402, 0.756], ["Mg", 0.5329, 0.4283, 0.8687], ["Mg", 0.3451, 0.0177, 0.4812], ["Mg", 0.444, 0.6493, 0.8503], ["O", 0.2021, 0.7565, 0.8762], ["O", 0.4843, 0.603, 0.7796], ["O", 0.8495, 0.5168, 0.1853], ["Mg", 0.8537, 0.7032, 0.3424], ["O", 0.736, 0.875, 0.4499], ["Sr", 0.6426, 0.004, 0.6743], ["O", 0.5745, 0.3804, 0.2361], ["O", 0.828, 0.5897, 0.2872], ["Sr", 0.6323, 0.0522, 0.2924], ["O", 0.6824, 0.6391, 0.3798], ["Sr", 0.8843, 0.218, 0.8122], ["Sr", 0.5106, 0.5015, 0.701], ["O", 0.2996, 0.2416, 0.6089], ["O", 0.3804, 0.0059, 0.7907], ["O", 0.99, 0.0979, 0.8597], ["O", 0.1627, 0.8888, 0.2765], ["Sr", 0.5011, 0.2034, 0.3863], ["O", 0.5344, 0.5855, 0.6196], ["O", 0.4212, 0.5846, 0.4211], ["O", 0.3303, 0.4825, 0.3273], ["O", 0.9071, 0.8898, 0.3295], ["Sr", 0.4827, 0.8677, 0.3886], ["Mg", 0.7117, 0.5982, 0.6164], ["O", 0.9883, 0.6207, 0.5387], ["Mg", 0.6712, 0.4087, 0.2997], ["O", 0.8026, 0.7574, 0.2178], ["Mg", 0.7688, 0.5391, 0.4187], ["Mg", 0.4867, 0.5074, 0.3681], ["O", 0.9841, 0.8009, 0.8567], ["O", 0.5093, 0.2962, 0.7229], ["Mg", 0.4087, 0.388, 0.2737], ["Sr", 0.2057, 0.2301, 0.4589], ["Mg", 0.3295, 0.8312, 0.8232], ["O", 0.8839, 0.0459, 0.653], ["O", 0.2553, 0.4161, 0.5169], ["Sr", 0.0375, 0.2933, 0.6822], ["O", 0.591, 0.6237, 0.8731], ["Sr", 0.0384, 0.6825, 0.23], ["Mg", 0.3503, 0.5975, 0.485], ["O", 0.2372, 0.7083, 0.3716], ["Mg", 0.1341, 0.5649, 0.8498], ["Mg", 0.2834, 0.8082, 0.3077], ["Sr", 0.7214, 0.2905, 0.2096], ["Sr", 0.2794, 0.137, 0.6877], ["O", 0.6139, 0.339, 0.9052], ["O", 0.4597, 0.5682, 0.2406], ["O", 0.0714, 0.8982, 0.6853], ["Mg", 0.5728, 0.0307, 0.7978], ["O", 0.4604, 0.7951, 0.298], ["O", 0.7172, 0.0264, 0.76], ["Sr", 0.1434, 0.9535, 0.3704], ["O", 0.6949, 0.5649, 0.4779], ["Sr", 0.9835, 0.9379, 0.6103], ["Sr", 0.3351, 0.6254, 0.6338], ["O", 0.9553, 0.627, 0.7576], ["O", 0.7178, 0.0041, 0.3604], ["Sr", 0.1802, 0.0496, 0.8273], ["Sr", 0.9205, 0.9637, 0.7313], ["Sr", 0.833, 0.1687, 0.5859], ["O", 0.006, 0.0645, 0.4154], ["Sr", 0.9496, 0.914, 0.4817], ["O", 0.6967, 0.453, 0.5738], ["Mg", 0.4411, 0.9683, 0.5917], ["Sr", 0.286, 0.8606, 0.7112], ["Sr", 0.4857, 0.4466, 0.5371], ["Mg", 0.2576, 0.5471, 0.3816], ["Mg", 0.606, 0.8262, 0.77], ["O", 0.508, 0.846, 0.8288], ["Mg", 0.1305, 0.7102, 0.4244], ["O", 0.2871, 0.9418, 0.5506], ["Mg", 0.172, 0.2865, 0.5711], ["O", 0.2607, 0.5052, 0.8579], ["O", 0.3871, 0.2756, 0.8324], ["O", 0.2197, 0.6622, 0.4792], ["O", 0.227, 0.207, 0.2685], ["Sr", 0.8389, 0.207, 0.4131], ["Mg", 0.0763, 0.5608, 0.7432], ["O", 0.662, 0.2221, 0.8104], ["O", 0.0635, 0.3678, 0.5956], ["O", 0.1127, 0.6381, 0.6764], ["O", 0.739, 0.3567, 0.4166], ["O", 0.4115, 0.0048, 0.3351], ["Mg", 0.9732, 0.7041, 0.696], ["Sr", 0.1477, 0.2468, 0.3441], ["Sr", 0.0112, 0.9862, 0.2541], ["Mg", 0.6079, 0.7437, 0.576], ["Sr", 0.9401, 0.4996, 0.6164], ["Mg", 0.2745, 0.1123, 0.5573], ["O", 0.5265, 0.6853, 0.5138], ["O", 0.9546, 0.6621, 0.3914], ["O", 0.9377, 0.4734, 0.8508], ["O", 0.1662, 0.6158, 0.2744], ["Sr", 0.768, 0.3929, 0.7347], ["O", 0.7925, 0.5748, 0.672], ["Sr", 0.8027, 0.853, 0.8723], ["O", 0.391, 0.2057, 0.5019], ["Mg", 0.8134, 0.6074, 0.5316], ["O", 0.4229, 0.0284, 0.6563], ["Sr", 0.6654, 0.7844, 0.2877], ["O", 0.8354, 0.2138, 0.5007], ["O", 0.4719, 0.7944, 0.7129], ["O", 0.794, 0.0065, 0.2426], ["Sr", 0.2522, 0.364, 0.7926], ["Mg", 0.1613, 0.7703, 0.5182], ["O", 0.795, 0.7526, 0.5705], ["H", 0.7838, 0.7936, 0.1894], ["H", 0.4857, 0.9741, 0.1997], ["H", 0.7708, 0.001, 0.2091], ["H", 0.4697, 0.5682, 0.2064], ["H", 0.5481, 0.2441, 0.9057], ["H", 0.2315, 0.7735, 0.909], ["H", 0.0233, 0.1494, 0.889], ["H", 0.0484, 0.79, 0.8764]]}, "definitions": "The barrier for holes is the channel's valence edge less the insulator's, and that for electrons is the insulator's conduction edge less the channel's. By our own rule, the glass's valence edge passes over one filled level for every 20 anions, which in oxides usually puts it 0.2 to 0.7 eV under the highest, and with nitrogen can put it further. Its conduction edge passes over up to as many empty levels that are spread over fewer than ten atoms.", "run_times": ["r²SCAN and HSE06 on the channel in our DFT code, 2 runs (3 to 12 atoms): 24 to 45 s each on 16 vCPUs (AMD EPYC, Intel Xeon).", "melt, quench and vibrations of the glass with PET-MAD, 6 runs (116 atoms): 2,060 to 2,735 s each on 4 vCPUs (AMD EPYC).", "r²SCAN relaxation of the glass in our DFT code, 6 runs (116 atoms): 131 to 851 s each on 16 vCPUs (AMD EPYC).", "levels of the glass in our DFT code, once with HSE06 and twice with dielectric-dependent PBE0, 6 runs (116 atoms): 345 to 571 s each on 16 vCPUs (AMD EPYC, Intel Xeon).", "melt and quench of the film with PET-MAD, 16 runs (148 atoms): 2,002 to 3,001 s each on 4 vCPUs (AMD EPYC).", "relaxation of the sheet on the film with PET-MAD and D3, 16 runs (184 atoms): 338 to 1,171 s each on 4 vCPUs (AMD EPYC, Intel Xeon).", "r²SCAN+rVV10 relaxation of the stack in our DFT code, 16 runs (184 atoms): 111 to 440 s each on 16 vCPUs (AMD EPYC, Intel Xeon)."]}